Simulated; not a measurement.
{"formula": "KBe2B3O7", "space_group": "C2/c", "property": "orbital make-up of the electronic states", "method": {"name": "r²SCAN, with Löwdin's projections of the states", "program": "our DFT code", "known_error": "In our tests on 61 crystals, our DFT code and VASP agreed within 0.05 eV on a centre and 1 point on a share nine times in ten, but another choice of orbitals often changes a share by 10 to 60% of itself, and typically moves a centre by 0.1 eV, or by 0.3 for an early metal's d and 0.7 for a metal's p."}, "notes": ["Our DFT code projects the states on free atoms' orbitals, made orthogonal by Löwdin's method, and our own script averages over energy, so counts and shares are approximate.", "A shell's centre is the mean energy of the middle 80% of its filled states, over all its element's atoms, and its marks are the means around their 10% and 90% points. Its count includes its share of the bonds, so a formally empty shell has one too.", "What a shell has below the lowest energy that is counted, as in the 2s bands of N, O and F, is left out, so its count can be short.", "Energies are from the valence-band top, and states are counted down to −12 eV, or −17 for K 3p. A shell may have gaps between its marks, so its centre is a mean and needn't be a level. Weight in a distant band can pull a mark far out, and the centre too.", "The shares of the highest filled and the lowest empty state are means over any states that are degenerate with them. Those within 0.3 eV can differ, since a flatter band nearby can outweigh that state.", "The remaining notes are on the crystal's structure and ground state.", "The gap in r²SCAN is typically 20 to 30% too narrow, by our tests."], "caution": "Some of these results are doubtful; see the notes after them.", "values": {"filled_shells": {"K 3p": {"electrons_per_atom": 6.0, "centre_eV": -10.44, "lower_mark_eV": -10.5, "upper_mark_eV": -10.4}, "B 2p": {"electrons_per_atom": 1.1, "centre_eV": -4.56, "lower_mark_eV": -7.0, "upper_mark_eV": -2.1}, "O 2p": {"electrons_per_atom": 5.0, "centre_eV": -2.8, "lower_mark_eV": -6.5, "upper_mark_eV": -0.5}}, "shares_within_0.3_eV_of_the_valence_band_top_percent": {"O 2p": 96, "B 2p": 1, "the rest": 3}, "shares_within_0.3_eV_of_the_conduction_band_bottom_percent": {"B 2p": 2, "O 2p": 2, "the rest": 96}, "shares_of_the_highest_filled_state_percent": {"O 2p": 97, "the rest": 2}, "shares_of_the_lowest_empty_state_percent": {"B 2p": 2, "the rest": 98}}, "structure": {"cell": {"a": 10.395, "b": 8.984, "c": 6.531, "beta": 114.71}, "sites": [["K", "4e", 0, 0.1777, 0.25], ["Be", "8f", 0.1545, 0.2097, 0.843], ["B", "4e", 0, 0.5502, 0.25], ["B", "8f", 0.2485, 0.0193, 0.1836], ["O", "4e", 0, 0.7024, 0.25], ["O", "8f", 0.1142, 0.4661, 0.2643], ["O", "8f", 0.1502, 0.0705, 0.6969], ["O", "8f", 0.2211, 0.1658, 0.1174]], "relaxed_in": "r²SCAN", "starting_structure": "a measured one from the Crystallography Open Database"}, "ground_state": {"method": "r²SCAN", "program": "our DFT code", "energy_above_hull_meV_per_atom": 8, "magnetic_order": "none"}, "notes_on_the_results": {"notes": ["The highest energy at which K 3p holds most of the states is −10.39 eV, and the next band begins 2.00 eV above that.", "The rest of the states lies in shells that aren't named, such as most elements' outer s, or in no orbital, as between the atoms. At the conduction-band bottom it is so large that the named shells are a poor description. Most metals' empty p shells aren't projected on, so their neighbours' counts and shares take in part of that weight."]}, "run_times": {"this_property": ["Our DFT code, r²SCAN single point with density of states (26 atoms, 80 k-points, 810-point k-mesh for the density of states): 32 s on 16 vCPUs (AMD EPYC)."]}}